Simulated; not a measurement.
{"formula": "CdGe2Br6", "space_group": "C2/m", "property": "band gap under pressure", "method": {"name": "r²SCAN+rVV10, from cells of slightly less and more volume with the shape and atoms relaxed, at 0 K", "program": "dft", "known_error": "In our tests of r²SCAN on nine mostly stiff crystals without moments, the gap's dE/d ln V was on average 1.0 eV from the measured one and its dE/dP 7 meV per GPa, though a soft crystal's error per GPa can be many times that."}, "notes": ["Its molecules, chains or layers are only weakly bound to one another, so the modulus, and any slope per GPa, is rough.", "The remaining notes are on the crystal's structure and ground state.", "The gap of a halide in r²SCAN+rVV10 is typically 25 to 35% too narrow, by our tests."], "caution": "Some of these results are doubtful; see the notes after them.", "structure": {"cell": {"a": 14.396, "b": 3.985, "c": 9.364, "beta": 103.65}, "sites": [["Cd", "2a", 0, 0, 0], ["Ge", "4i", 0.333, 0, 0.6653], ["Br", "4i", 0.0263, 0, 0.3052], ["Br", "4i", 0.3079, 0, 0.3591], ["Br", "4i", 0.3622, 0, 0.9741]], "relaxed_in": "r²SCAN+rVV10", "starting_structure": "a calculated one from the Alexandria database"}, "values": {"gap_slope_with_pressure_meV_per_GPa": -78.4, "gap_slope_with_log_volume_eV": 1.45, "least_direct_gap_slope_with_log_volume_eV": 2.28, "hydrostatic_bulk_modulus_GPa": 18.6}, "ground_state": {"method": "r²SCAN+rVV10", "program": "dft", "energy_above_hull_meV_per_atom": 13, "band_gap_eV": 2.71, "magnetic_order": "none"}, "notes_on_the_results": {"notes": ["With 2% less and more volume (steps of 0.02 in ln V), and the shape and atoms relaxed, the pressure changes by +0.41 and −0.33 GPa, which is a bulk modulus of 18.6 GPa. Each 1% of volume changes a by 0.53%, b by 0.18% and c by 0.38%, and the angles too.", "The r²SCAN+rVV10 gap changes by −30 meV when squeezed and by +28 meV when stretched, so dE/d ln V is 1.45 eV and dE/dP is −78.4 meV per GPa.", "The least direct gap changes by −47 meV when squeezed and by +44 meV when stretched, so its dE/d ln V is 2.28 eV and its dE/dP is −122.8 meV per GPa.", "Its elastic constants didn't settle whether the structure is mechanically stable, and these results are for it with its symmetry kept."]}, "run_times": {"this_property": ["r²SCAN+rVV10 relaxation in a fixed cell, 9 runs (9 atoms, 144 k-points): from 5 s (1 step) to 58 s (7 steps) on 16 vCPUs, summing to 2.6 min.", "r²SCAN+rVV10 single point with band energies (9 atoms, 36 k-points, bands at 32 k-points): 12 s on 4 vCPUs (Intel Xeon).", "r²SCAN+rVV10 single point with band energies, 2 runs (9 atoms, 36 k-points): 7 s (bands at 62 k-points) and 8 s (bands at 61 k-points) on 16 vCPUs (Intel Xeon).", "Together these used 47 vCPU-minutes."]}}